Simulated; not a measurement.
{"formula": "Li2Cd(CO3)2", "space_group": "R-3", "property": "orbital make-up of the electronic states", "method": {"name": "r²SCAN+rVV10, with Löwdin's projections of the states", "program": "our DFT code", "known_error": "In our tests on 61 crystals, our DFT code and VASP agreed within 0.05 eV on a centre and 1 point on a share nine times in ten, but another choice of orbitals often changes a share by 10 to 60% of itself, and typically moves a centre by 0.1 eV, or by 0.3 for an early metal's d and 0.7 for a metal's p."}, "notes": ["Our DFT code projects the states on free atoms' orbitals, made orthogonal by Löwdin's method, and our own script averages over energy, so counts and shares are approximate.", "A shell's centre is the mean energy of the middle 80% of its filled states, over all its element's atoms, and its marks are the means around their 10% and 90% points. Its count includes its share of the bonds, so a formally empty shell has one too.", "What a shell has below the lowest energy that is counted, as in the 2s bands of N, O and F, is left out, so its count can be short.", "In our tests against measurement (in arXiv:1505.05245 and arXiv:2007.11150), r²SCAN put the d states of Zn and Cd 1.6 to 3.2 eV too high.", "Energies are from the valence-band top, and states are counted down to −12 eV, or −17 for Cd 4d. A shell may have gaps between its marks, so its centre is a mean and needn't be a level. Weight in a distant band can pull a mark far out, and the centre too.", "The shares of the highest filled and the lowest empty state are means over any states that are degenerate with them. Those within 0.3 eV can differ, since a flatter band nearby can outweigh that state.", "The remaining notes are on the crystal's structure and ground state.", "The gap in r²SCAN+rVV10 is typically 20 to 30% too narrow, by our tests."], "caution": "Some of these results are doubtful; see the notes after them.", "structure": {"cell": {"a": 4.791, "c": 16.693}, "sites": [["Li", "6c", 0, 0, 0.2009], ["Cd", "3a", 0, 0, 0], ["C", "6c", 0, 0, 0.4181], ["O", "18f", 0.0024, 0.2699, 0.4189]], "relaxed_in": "r²SCAN+rVV10", "starting_structure": "a calculated one, made by putting other elements into a structure from the Materials Project or the Crystallography Open Database and relaxing it with the learned potential PET-OMat"}, "values": {"filled_shells": {"Cd 4d": {"electrons_per_atom": 10.0, "centre_eV": -6.17, "lower_mark_eV": -7.5, "upper_mark_eV": -4.4}, "C 2p": {"electrons_per_atom": 1.4, "centre_eV": -6.19, "lower_mark_eV": -7.3, "upper_mark_eV": -4.6}, "O 2p": {"electrons_per_atom": 4.9, "centre_eV": -3.35, "lower_mark_eV": -7.6, "upper_mark_eV": -0.7}}, "shares_within_0.3_eV_of_the_valence_band_top_percent": {"O 2p": 95, "Cd 4d": 4, "the rest": 1}, "shares_within_0.3_eV_of_the_conduction_band_bottom_percent": {"C 2p": 19, "O 2p": 14, "the rest": 66}, "shares_of_the_highest_filled_state_percent": {"O 2p": 95, "Cd 4d": 4, "the rest": 1}, "shares_of_the_lowest_empty_state_percent": {"C 2p": 18, "O 2p": 12, "the rest": 69}}, "ground_state": {"method": "r²SCAN+rVV10", "program": "our DFT code", "energy_above_hull_meV_per_atom": 30, "magnetic_order": "none"}, "notes_on_the_results": {"notes": ["The rest of the states lies in shells that aren't named, such as most elements' outer s, or in no orbital, as between the atoms. At the conduction-band bottom it is so large that the named shells are a poor description. Most metals' empty p shells aren't projected on, so their neighbours' counts and shares take in part of that weight."]}, "run_times": {"this_property": ["Our DFT code, r²SCAN+rVV10 single point with density of states (11 atoms, 6×6×6 k-mesh, 14×14×14 k-mesh for the density of states): 20 s on 16 vCPUs (Intel Xeon)."]}}